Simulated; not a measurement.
{"film": "amorphous InGaZnO₄", "defect": "an oxygen vacancy", "method": "Plane-wave PAW DFT in VASP 6.6.1, with the potentials In_d, Ga_d_GW, Zn, O and H, at 450 eV, in a periodic amorphous cell of about 72 metal atoms, made self-consistent at the one k-point (¼, ¼, ¼). Each run begins with a rough one in PBEsol, which in a charged cell gives a BRMIX warning, as it starts from neutral atoms. Every run is a single point at a structure that r²SCAN relaxed in our DFT code, in a cell that a learned potential had quenched. A defect's structure is a minimum from a search about one site. It needn't be the lowest there, nor its charge the stable one. The cell has one defect for about 100 O, and a uniform background cancels any charge. Its O are matched to the perfect film's by the least movement, which also names any vacant site, and a distance from the defect is from the nearest of that site and its H. The O K edge is the absorption of X-rays by one O's 1s electron, in the dipole approximation, as the mean of three polarisations. The cell is made self-consistent, without spin, with a whole 1s electron or half of one taken from that O and from the cell, in the meta-GGA r²SCAN or LAK. With that density held, the empty levels are found at four special k-points. A line's energy is its level, plus the cost in total energy of the whole hole in the same functional, plus one constant for each method, which puts crystalline ZnO's highest peak at 537.6 eV, the median of seven published spectra, which span 1.1 eV. Lines are Gaussians, 1 eV wide at half height, and there are no vibrations or excitations of a second electron. Everything is for 528 to 548 eV. The edge is where the cross-section first reaches 0.25 Mb, the mean energy is weighted by it, and a peak is a maximum that stands out by 3% of the highest. An initial-state shift is the depth of r²SCAN's 1s level with no hole, less the mean in the perfect cell. For that, the levels of the half of the atoms that lie furthest from the defect are aligned with the perfect cell's. The O is the hydroxyl's, or at a vacancy the one within 4 Å whose level the vacancy changes most, up or down. It's compared with the O at the same site of the perfect film. A film's spectrum would be the mean over all its O. In, Ga and Zn count as bonded to O within 2.65, 2.35 and 2.5 Å, and to H within 2.45, 2.2 and 2.25, and H to O within 1.3.", "film's_making": "The film is modelled by 8 cubic, periodic and stoichiometric cells of 168 atoms, with no surface and no hydrogen of their own. A learned potential cooled each from a melt, at 10 K/ps from 1,900 to 700 K, at no pressure. r²SCAN relaxed the cells to zero pressure, though a cube keeps a shear stress of about 1 GPa, and aged them: it put a vacancy (neutral, and +2) or a proton at each O, or a hydride beside each metal atom, relaxed, undid that and relaxed again, and kept any form that was over 0.04 eV lower with no O–O or metal–metal bond. A wider search can still find lower ones. A sputtered or ALD film isn't made so, and its structure may differ.", "known_errors": "At three sites in r²SCAN with a whole hole, a 3×3×3 mesh in place of the four k-points changed the cross-section by 1% on average, and moved the edge and peaks by at most 0.1 eV, though a faint peak can come or go. No larger cell was tried, and no second code has repeated a spectrum.", "lab_check": "Six measured peaks of crystalline β-Ga₂O₃, In₂O₃ and Mg(OH)₂ were compared with our nearest ones. On the scale that we had fixed beforehand, from the highest peaks of ZnO and MgO, r²SCAN's with a whole hole were 1.0 eV off on average, or 30% of the peaks' spacing, which misses our bar of 15%. That matched different peaks of MgO, so after seeing the spectra we set the scale here on ZnO alone. On it the miss is 0.5 eV (15%) with a whole hole in either functional, which is no fresh test. Half a hole does as well on the oxides, but gives no separate first peak in the hydroxide. The heights weren't checked, and we found no measured spectrum of a film like these or of a defect.", "series": "O K edges: oxygen vacancies in amorphous InGaZnO₄", "cell": {"name": "cell 4, site 73", "atoms_with_no_defect": "In24 Ga24 Zn24 O96", "side_Å": 12.96, "film's_density_g/cm³": 5.84}, "charge": "0", "metals_about_the_vacant_site_in_the_perfect_film": "In2Ga", "atoms_within_4_Å_of_the_defect_or_described_below,_by_their_numbers_in_this_cell,_xyz_in_Å": "the vacant site: 0.00 0.00 0.00; Ga 42: -0.19 1.52 0.70; In 5: 1.66 0.37 -0.77; In 4: -0.88 -2.40 0.77; O 92: -2.48 -1.37 0.12; O 163: 2.27 1.30 1.20; O 143: -2.08 1.95 0.47; O 122: -0.12 1.38 2.56; O 78: 1.22 -2.70 1.09; O 74: 1.42 -0.67 -2.75; O 76: 0.07 3.22 -0.09; O 111: 3.22 -0.97 -0.36; O 79: -0.18 -3.14 -1.33; O 152: -0.25 1.90 -2.85; In 19: -3.41 0.34 0.91; O 149: -1.67 -0.85 -3.04; In 3: -1.57 2.95 -1.46; In 13: 0.02 -2.06 -3.11; In 7: 1.79 0.81 3.20; O 110: -0.72 -2.40 2.84; O 125: 2.66 1.76 -2.08; Ga 26: 2.96 -2.59 0.42", "about_this_form": ["In r²SCAN this form's highest filled level lies 0.3 to 0.7 eV under the conduction edge. "], "O": "atom 163", "is": "the most changed O within 4 Å", "neighbours_(and_how_many_O_each_metal_has)": "Ga at 1.89 Å (6 O), In at 2.11 Å (5 O), In at 2.26 Å (4 O)", "from_the_defect_Å": 2.88, "in_the_perfect_film": "Ga at 1.93 Å (6 O), In at 2.16 Å (5 O), In at 2.19 Å (5 O)", "moved_from_there_Å": 0.12, "initial-state_shift_in_r²SCAN_eV": -0.92, "of_which_the_change_from_the_perfect_film_eV": -0.27, "absorption_in_the_perfect_film": {"cross-section_in_Mb_at_every_0.5_eV_from_528_eV": {"r²SCAN, whole hole": "0.00 0.00 0.00 0.00 0.01 0.04 0.11 0.26 0.47 0.67 0.68 0.60 0.76 1.01 0.88 0.68 0.56 0.53 0.54 0.61 0.81 0.93 0.94 0.91 0.83 0.72 0.60 0.49 0.41 0.35 0.34 0.32 0.30 0.27 0.25 0.25 0.23 0.23 0.24 0.27 0.29", "r²SCAN, half a hole": "0.00 0.00 0.00 0.01 0.03 0.07 0.15 0.29 0.50 0.70 0.68 0.59 0.75 0.97 0.98 0.79 0.63 0.58 0.58 0.73 0.92 1.02 1.09 1.12 1.09 0.99 0.82 0.68 0.58 0.53 0.46 0.41 0.37 0.33 0.31 0.28 0.27 0.27 0.29 0.31 0.33", "LAK, whole hole": "0.00 0.00 0.00 0.00 0.01 0.04 0.12 0.27 0.47 0.65 0.66 0.58 0.75 0.99 0.89 0.68 0.54 0.51 0.52 0.59 0.77 0.87 0.88 0.86 0.79 0.70 0.60 0.49 0.42 0.36 0.34 0.31 0.29 0.27 0.25 0.25 0.23 0.23 0.25 0.27 0.29"}, "peaks_in_eV_(and_Mb)": {"r²SCAN, whole hole": "532.8 (0.71), 534.5 (1.01), 538.8 (0.94)", "r²SCAN, half a hole": "532.7 (0.72), 534.8 (1.00), 539.5 (1.12)", "LAK, whole hole": "532.7 (0.68), 534.6 (1.00), 539.0 (0.88)"}, "edge_eV": {"r²SCAN, whole hole": 531.48, "r²SCAN, half a hole": 531.37, "LAK, whole hole": 531.45}, "mean_energy_eV": {"r²SCAN, whole hole": 538.26, "r²SCAN, half a hole": 538.53, "LAK, whole hole": 538.26}}, "absorption_with_the_defect": {"cross-section_in_Mb_at_every_0.5_eV_from_528_eV": {"r²SCAN, whole hole": "0.00 0.00 0.00 0.02 0.07 0.15 0.28 0.39 0.44 0.40 0.38 0.48 0.82 1.11 0.98 0.71 0.56 0.52 0.55 0.64 0.75 0.78 0.73 0.69 0.68 0.70 0.68 0.59 0.51 0.45 0.38 0.35 0.33 0.30 0.28 0.27 0.24 0.24 0.27 0.30 0.31", "r²SCAN, half a hole": "0.00 0.01 0.03 0.07 0.13 0.20 0.31 0.44 0.50 0.43 0.38 0.50 0.80 1.11 1.05 0.78 0.63 0.60 0.67 0.78 0.86 0.86 0.83 0.82 0.84 0.87 0.83 0.78 0.72 0.60 0.50 0.45 0.40 0.36 0.33 0.29 0.28 0.30 0.31 0.32 0.34", "LAK, whole hole": "0.00 0.00 0.00 0.02 0.07 0.16 0.28 0.38 0.41 0.38 0.37 0.50 0.82 1.08 0.95 0.67 0.54 0.50 0.53 0.63 0.71 0.73 0.67 0.64 0.66 0.69 0.67 0.59 0.50 0.44 0.38 0.34 0.32 0.29 0.28 0.27 0.24 0.24 0.27 0.29 0.31"}, "peaks_in_eV_(and_Mb)": {"r²SCAN, whole hole": "532.0 (0.44), 534.6 (1.12), 538.4 (0.78)", "r²SCAN, half a hole": "531.9 (0.51), 534.7 (1.14), 538.2 (0.87), 540.4 (0.87)", "LAK, whole hole": "531.9 (0.41), 534.5 (1.09), 538.3 (0.74), 540.7 (0.69)"}, "edge_eV": {"r²SCAN, whole hole": 530.9, "r²SCAN, half a hole": 530.73, "LAK, whole hole": 530.86}, "mean_energy_eV": {"r²SCAN, whole hole": 538.34, "r²SCAN, half a hole": 538.49, "LAK, whole hole": 538.34}}, "change_from_the_perfect_film_eV": {"edge": {"r²SCAN, whole hole": -0.57, "r²SCAN, half a hole": -0.63, "LAK, whole hole": -0.59}, "mean energy": {"r²SCAN, whole hole": 0.08, "r²SCAN, half a hole": -0.04, "LAK, whole hole": 0.08}}, "run_times": ["r²SCAN ground state, with core levels and field gradients, in VASP, 2 runs (167 to 168 atoms): 696 to 1,881 s each on 16 vCPUs (AMD EPYC, Intel Xeon).", "r²SCAN single point with a core hole, and its absorption at that density, in VASP, 2 runs (167 to 168 atoms): 2,224 to 2,393 s each on 16 vCPUs (AMD EPYC, Intel Xeon).", "r²SCAN single point with half a core hole, and its absorption at that density, in VASP, 2 runs (167 to 168 atoms): 2,162 to 2,537 s each on 16 vCPUs (AMD EPYC).", "LAK single point with a core hole, and its absorption at that density, in VASP, 2 runs (167 to 168 atoms): 1,567 to 3,138 s each on 16 vCPUs (AMD EPYC, Intel Xeon).", "LAK ground state, with core levels and field gradients, in VASP, 2 runs (167 to 168 atoms): 888 to 911 s each on 16 vCPUs (AMD EPYC)."]}